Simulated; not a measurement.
{"formula": "BaZnAsF", "space_group": "P4/nmm", "property": "point defect", "of": {"defect": "As on F's site"}, "method": {"name": "HSE06 supercell at one k-point, with the atoms held where r²SCAN left them after a search in PBEsol, and corrected for its size", "program": "VASP 6.6.1, with our DFT code for the band gap and the permittivities, and pydefect 0.10.1 for the correction"}, "notes": ["Charges from +2 to −2 were calculated, in a supercell of 48 atoms whose images lie 9.5 Å apart. There, at one mean-value k-point, away from Γ, VASP relaxed 18 defect structures with PBEsol, and then, with r²SCAN, the best at each charge that the defect held. A relaxation stops, often at its first step in the second functional, once it is predicted to gain under 4 meV more in the first or 8 meV in the second, and that gain is counted. One that runs out of steps may have up to 50 meV left. The size correction (after Kumagai and Oba) uses a static permittivity of 13.5 to 17.8 by axis."], "structure": {"origin_choice": 2, "cell": {"a": 4.234, "c": 9.566}, "sites": [["Ba", "2c", 0.25, 0.25, 0.3366], ["Zn", "2a", 0.75, 0.25, 0], ["As", "2c", 0.25, 0.25, 0.8455], ["F", "2b", 0.75, 0.25, 0.5]], "relaxed_in": "r²SCAN", "starting_structure": "a calculated one from the Materials Project"}, "values": {"host_band_gap_eV": 1.01, "stable_charges": [1, 0], "transition_levels": [{"charges": "+1/0", "above_valence_band_eV": 0.39, "below_conduction_band_eV": 0.61}]}, "ground_state": {"method": "r²SCAN", "program": "our DFT code", "energy_above_hull_meV_per_atom": 0, "magnetic_order": "none"}, "notes_on_the_results": {"notes": ["VASP then ran HSE06 on three of the defect's structures and on the perfect cell, with the atoms held. Those are the states that were stable in r²SCAN or might become so, and the hybrid hasn't tested any other charge. The valence-band top is the perfect cell's highest level, moved by r²SCAN's step from its k-point to the true top, and the gap of 1.0 eV is HSE06's by our DFT code.", "As the Fermi level rises through the gap, the defect's charge goes from +1 to 0. (+1/0) lies 0.39 eV above the valence-band top and 0.61 eV below the conduction-band bottom. No negative state was found to be stable in the gap.", "Counting from the valence-band top, the study from r²SCAN's energies, in the same gap, has (+1/0) at 0.20 eV.", "At a charge of 0, it has 1 As at 2.31 Å and 2 F at 2.91 to 2.95 Å, where F had 4 Ba at 2.63 Å and 4 F at 2.99 Å (of which 4 Ba are now 3.02 to 5.12 Å away and 2 F are now 4.64 Å away), and lies 2.4 Å off the site. At a charge of +1, with one unpaired electron and 52% of the atoms' spin on one As, it has 1 As at 2.30 Å and 2 F at 2.83 Å, where F had 4 Ba at 2.63 Å and 4 F at 2.99 Å (of which 4 Ba are now 3.06 to 5.20 Å away and 2 F are now 4.69 Å away), and lies 2.5 Å off the site.", "At a charge of 0 and +1 it has moved so far that it is really an interstitial beside a vacancy. Only the nearest neighbours are listed, so longer bonds may be left out.", "The remaining notes are on the crystal's structure and ground state.", "At its size, the gap in r²SCAN is typically 20 to 40% too narrow, by our tests, and can be under half the real one."], "on_the_method": {"known_error": "This sort of defect wasn't checked systematically, but donors' levels deeper than 0.1 eV were 0.3 eV from measured ones on average, and anion vacancies' 0.5 eV."}}, "run_times": {"this_property": ["Our DFT code, r²SCAN single point (8 atoms, 64 k-points): 8 s on 4 vCPUs (AMD EPYC).", "Our DFT code, HSE06 single point (8 atoms, 147 k-points): 38 s on 16 vCPUs (AMD EPYC).", "Our DFT code, r²SCAN single point with band energies (8 atoms, 147 k-points, bands at 4 k-points): 7 s on 4 vCPUs (AMD EPYC).", "Our DFT code, r²SCAN DFPT Γ-point phonons, permittivity and Born charges with their ground state (8 atoms, 256 k-points, further k-points of its own for the field's response): 78 s on 16 vCPUs (AMD EPYC).", "pydefect, finite-size charge corrections, 21 runs: 2 to 3 s each on 4 vCPUs, summing to 46 s.", "Its runs, timed or not, include those on the perfect crystal, and the semilocal search for the defect's structures."]}}